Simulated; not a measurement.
{"formula": "CeNi2Al3", "space_group": "P6/mmm", "property": "sound speeds, the Debye temperature, and rough estimates of the thermal conductivity", "method": {"name": "Christoffel's equation for sound, starting from the crystal as relaxed in r²SCAN+D3", "program": "dft", "run_in": "r²SCAN+D3", "by_quantity": ["Debye temperature, longitudinal speed of sound, transverse speed of sound: r²SCAN+D3, from the elastic constants"], "in_general": "The elastic constants, from strained cells in the ground state's own method, give the speeds and the Debye temperature. Cahill's model gives the conductivity of a glass, and Slack's formula a rough one for the crystal, with no scattering calculated and the anharmonicity guessed from Poisson's ratio. In our test on 51 measured crystals, with r²SCAN's elastic constants, Slack's was typically off by a factor of 2.6, either way. The ground state's own program gives the stresses. Our own scripts fit the elastic constants to them, and apply the published formulas."}, "structure": {"cell": {"a": 5.233, "c": 4.005}, "sites": [["Ce", "1a", 0, 0, 0], ["Ni", "2c", "1/3", "2/3", 0], ["Al", "3g", 0.5, 0, 0.5]], "relaxed_in": "r²SCAN+D3", "starting_structure": "a calculated one from the Materials Project"}, "values": {"longitudinal_sound_speed_of_a_polycrystal_in_km/s": 6.19, "shear_sound_speed_of_a_polycrystal_in_km/s": 3.71, "Debye_mean_of_the_sound_speeds_in_km/s": 4.1, "highest_sound_speed_in_any_direction_in_km/s": 6.42, "lowest_sound_speed_in_any_direction_in_km/s": 3.54, "acoustic_impedance_of_a_polycrystal_in_MRayl": 36.6, "Debye_temperature_from_the_elastic_constants_in_K": 486, "least_lattice_thermal_conductivity_at_300_K_by_Cahill's_model_in_W/(m_K)": 1.03, "lattice_thermal_conductivity_at_300_K_by_Slack's_formula_in_W/(m_K)": null}, "notes_on_the_results": {"notes": ["Sound, from the elastic constants by the DFT code's r²SCAN+D3: in a polycrystal 6.19 km/s lengthwise and 3.71 in shear, from a bulk modulus of 118 GPa, a shear modulus of 81.3 GPa and a density of 5.92 g/cm³. Its acoustic impedance is 36.6 MRayl.", "The three waves' speeds in km/s are 5.94, 3.94 and 3.54 along a; 6.37, 3.94 and 3.94 along c. Over all directions they range from 3.54 to 6.42.", "Debye temperature: 486 K, from a mean speed of 4.10 km/s, which is over the single crystal's directions and weights the slowest waves most.", "Cahill's model gives 1.03 W/(m K) at 300 K for the conductivity that its lattice would have as a glass, which is roughly the least that it could have.", "In r²SCAN+D3 it is a metal, whose electrons carry and scatter heat, so Slack's estimate is left out."]}, "run_times": {"this_calculation": ["r²SCAN+D3 relaxation in a fixed cell for the elastic constants, 7 runs (12 atoms, 1,768 k-points, spin-polarised): from 2.0 min (2 steps) to 10 min (3 steps) on 16 vCPUs, summing to 35 min."]}}